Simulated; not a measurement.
{"formula": "Sr10As4O3", "space_group": "I4/mmm", "property": "relaxed structure and formation energy", "method": {"name": "r²SCAN+rVV10", "program": "dft"}, "notes": ["A learned potential took the relaxation's first steps, and DFT finished it. No distortion of lower symmetry was looked for, except any that an order of spins or orbitals brings, so the crystal may be unstable against one.", "The hull is built from a list of measured and predicted phases of these elements, in the same method. Most of those were relaxed by a learned potential and then loosely by DFT, which in a few left the potential's cell as it was.", "The states at the Fermi level are averaged over about 0.1 eV.", "A label such as Sr1 counts that element's sites, in the structure's order.", "The formation energy is relative to fcc Sr (ferromagnetic in r²SCAN+rVV10, unlike the real metal; the moments lower that metal by about 8 meV per Sr atom), grey As and O₂ molecules.", "Our list of phases has no other structure of this formula, so none was compared."], "structure": {"cell": {"a": 4.946, "c": 35.704}, "sites": [["Sr", "4c", 0, 0.5, 0], ["Sr", "4e", 0, 0, 0.0697], ["Sr", "4e", 0, 0, 0.2165], ["Sr", "8g", 0, 0.5, 0.1397], ["As", "4e", 0, 0, 0.3029], ["As", "4e", 0, 0, 0.4322], ["O", "2a", 0, 0, 0], ["O", "4e", 0, 0, 0.1397]], "relaxed_in": "r²SCAN+rVV10", "before_relaxation": {"source": "a guess, made by putting other elements into a known structure and scaling its cell", "space_group": "I4/mmm", "cell": {"a": 5.013, "c": 36.999}, "sites": [["Sr", "4c", 0, 0.5, 0], ["Sr", "4e", 0, 0, 0.0687], ["Sr", "4e", 0, 0, 0.2141], ["Sr", "8g", 0, 0.5, 0.1382], ["As", "4e", 0, 0, 0.302], ["As", "4e", 0, 0, 0.432], ["O", "2a", 0, 0, 0], ["O", "4e", 0, 0, 0.1382]]}}, "values": {"formation_energy_eV_per_atom": -1.776, "energy_above_hull_meV_per_atom": 131, "cohesive_energy_eV_per_atom": 4.14, "band_gap_eV": 0.0, "states_at_fermi_level_per_eV_per_atom": 0.36, "unenhanced_sommerfeld_coefficient_mJ_per_K2_per_mol_of_atoms": 0.86, "density_g_per_cm3": 4.65, "volume_Å3_per_atom": 25.69, "magnetic_order": "none", "dimensions_of_bonding": 3, "is_polar": false, "nearest_neighbours_Å": {"Sr–O": 2.47, "Sr–As": 3.08}, "neighbours": {"Sr1": "2 O at 2.47 Å (180° apart) and 4 As at 3.46 Å [SrO₂As₄ octahedron]", "Sr2": "2 O at 2.49 and 2.50 Å (180° apart), 4 As at 3.50 Å and 8 Sr (4 at 3.51 and 4 at 3.52 Å) [SrO₂As₄ octahedron]", "Sr3": "1 O at 2.74 Å and 5 As (1 at 3.08 and 4 at 3.57 Å) [SrOAs₅ octahedron, uneven bonds, angles 79 to 101°]", "Sr4": "2 O at 2.47 Å (180° apart), 4 As (2 at 3.21 and 2 at 3.56 Å) and 6 Sr (4 at 3.50 and 2 at 3.52 Å) [SrO₂As₄ octahedron, uneven bonds, angles 86 to 101°]", "As1": "9 Sr (1 at 3.08, 4 at 3.21 and 4 at 3.57 Å)", "As2": "12 Sr (4 at 3.46, 4 at 3.50 and 4 at 3.56 Å)", "O1": "6 Sr (4 at 2.47 and 2 at 2.49 Å)", "O2": "6 Sr (4 at 2.47, 1 at 2.50 and 1 at 2.74 Å)"}, "lowest_mixture_of_other_formulas": [{"formula": "Sr4As2O", "space_group": "I4/mmm", "share_of_atoms": 0.824, "formation_energy_eV_per_atom": -1.882, "structure_is_from": "the Materials Project"}, {"formula": "SrO", "space_group": "Fm-3m", "share_of_atoms": 0.118, "formation_energy_eV_per_atom": -3.043, "structure_is_from": "the Materials Project"}, {"formula": "Sr", "share_of_atoms": 0.059}], "energy_above_that_mixture_meV_per_atom": 131}, "notes_on_the_results": {"notes": ["Through their 4 As and 2 O, Sr1 and Sr2 each share faces with 8 Sr, edges with 4 Sr, and corners with 22 Sr (Sr–O/As–Sr 118 to 180°). Through its 5 As and 1 O, Sr3 shares faces with 4 Sr, edges with 8 Sr, and corners with 17 Sr (Sr–O/As–Sr 130 to 180°). Through its 4 As and 2 O, Sr4 shares faces with 8 Sr, edges with 3 Sr, and corners with 18 Sr (Sr–O/As–Sr 118 to 180°).", "No moments survive from a start with parallel spins."], "on_the_method": {"known_error": "On compounds with a large volume per atom in our tests, it missed measured formation enthalpies by 0.06 eV per atom and volumes by 1.7% on average. Its competing phases and elements may have used any of our builds. Put on one zero, their energies agreed within 0.13 meV per atom in nine of ten, but about one magnetic run in fifty ended in another state."}}, "run_times": {"relaxation_and_ground_state": ["The learned potential PET-MAD, first guess at the structure, which DFT may not use (17 atoms): 13 s on 4 vCPUs (Intel Xeon).", "r²SCAN+rVV10 single point, 2 runs (17 atoms): 12 s (81 k-points, light settings) and 34 s (25 k-points, spin-polarised) on 4 vCPUs (AMD EPYC).", "r²SCAN+rVV10 single point, 2 runs (17 atoms): 9 s (81 k-points, spin-polarised, light settings) and 11 s (200 k-points) on 16 vCPUs (AMD EPYC).", "r²SCAN+rVV10 relaxation (17 atoms, 81 k-points, 6 steps): 12 s on 16 vCPUs (AMD EPYC).", "r²SCAN+rVV10 single point with band energies (17 atoms, 128 k-points, bands at 74 k-points): 21 s on 16 vCPUs (AMD EPYC).", "Together these used 18 vCPU-minutes."]}}